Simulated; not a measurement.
{"formula": "HgP", "space_group": "R-3m", "property": "band gap", "method": {"name": "HSE06, without phonons or spin–orbit coupling, but for the values that name the coupling", "program": "dft", "known_error": "In our tests on 27 semiconductors to which it gave under 1 eV, HSE06 missed the measured gap by 0.2 eV on average."}, "notes": ["HSE06's band edges were sought on its k-mesh, at points where the ground state's bands lie at or near their edges, and where its own levels pointed to a narrower gap. So a place that symmetry doesn't fix is usually taken from those bands, and is only rough.", "The change that spin–orbit coupling makes to the gap is from HSE06 made self-consistent with it.", "The gap with the coupling is the one to compare with measurement.", "In our tests on 16 gaps under 4 eV, HSE06 with the coupling was 0.2 eV narrower than measured on average, and it can be 1 eV narrower in an ionic crystal.", "Coordinates of k are in the reciprocal axes of the conventional cell."], "structure": {"cell": {"a": 3.27, "c": 29.847}, "sites": [["Hg", "6c", 0, 0, 0.1189], ["P", "6c", 0, 0, 0.3128]], "relaxed_in": "r²SCAN+rVV10", "starting_structure": "a calculated one from the Alexandria database"}, "values": {"band_gap_eV": 0.16, "gap_type": "indirect", "valence_top_at": "near k = (0.3, 0.3, 1.5)", "conduction_bottom_at": "near k = (0, 0.48, 1.35)", "least_direct_gap_eV": 0.87, "least_direct_gap_at": "near k = (0, 0.47, 0.31)", "band_gap_with_spin_orbit_eV": 0.06, "least_direct_gap_with_spin_orbit_eV": 0.78}, "ground_state": {"method": "r²SCAN+rVV10", "program": "dft", "energy_above_hull_meV_per_atom": 26, "band_gap_eV": 0.27, "band_gap_with_spin_orbit_eV": 0.18, "magnetic_order": "none"}, "run_times": {"this_property": ["HSE06 single point with band energies, 5 runs (4 atoms): from 6 s (49 k-points, bands at 4 k-points) to 25 s (169 k-points, bands at 12 k-points) on 16 vCPUs (Intel Xeon), summing to 81 s.", "HSE06+SOC single point with band energies (4 atoms, 49 k-points, bands at 4 k-points): 39 s on 16 vCPUs (Intel Xeon).", "Together these used 32 vCPU-minutes."]}}